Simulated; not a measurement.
{"title": "AlCH₃(g) + H* → AlH(CH₃)*, at a surface Si atom at a step's edge on H-covered 4H-SiC(000-1) with bilayer steps", "sort": "insertion in a surface bond", "process": "epitaxy on 4H-SiC from the vapour, or its doping, pretreatment or contamination", "equation": "AlCH₃(g) + H* → AlH(CH₃)*", "surface": "H-covered 4H-SiC(000-1) with bilayer steps: the face that ends in C, with a strip of the top bilayer, four zigzag chains wide, that runs along ⟨11-20⟩ and repeats every eight. The slab is two atomic layers thinner between the strips. The site is at the edge that ends in atoms with one dangling bond each. At the other edge, a top atom of Si is bonded to the lower terrace, and one of C bears two H. The terraces are far narrower than an off-axis wafer's, and only one of the polytype's two sorts of bilayer is on top. Each dangling bond bears H. The site is a surface Si atom at a step's edge. In the equation, * marks a group on the surface.", "molecules": ["monomethylaluminium"], "series": [{"series": "insertion in a surface bond, as the face changes (reaction: AlCH₃(g) + H* → AlH(CH₃)*; crystal: 4H-SiC; cover of the other sites: H)", "what_changes": "the face", "here": "(000-1) with bilayer steps, at a surface Si atom at a step's edge"}, {"series": "insertion in a surface bond, as the reaction changes (crystal: 4H-SiC; face: (000-1) with bilayer steps; cover of the other sites: H; at a surface Si atom at a step's edge)", "what_changes": "the reaction", "here": "AlCH₃(g) + H* → AlH(CH₃)*"}], "method": {"slab": "The slab has 6 atomic layers, and was built at the bulk's r²SCAN+rVV10 lattice constants. Its lowest two layers are held, as is the underside's ending of H. The top's reconstruction and cover were chosen, and weren't tested against others. For this record DFT relaxed all but the 96 held atoms of the slab's 232 (Si₈₀C₈₀H₇₂), in a periodic cell of 12.30 by 21.30 Å at 90° (2.62 nm²) that is 22.5 Å high.", "dft": "Plane-wave PAW DFT in our DFT code, with a cutoff of 510 eV (around which the plane waves fade out), the single k-point (0.25, 0.25), Gaussian smearing of 0.02 eV and a dipole correction. Each gas is one molecule in a box, at the same cutoff. Structures were converged on r²SCAN+rVV10's own forces, to 0.03 eV/Å unless a doubt says otherwise, by our optimiser, in which a learned potential only chooses the next point. Each energy is then a single point with a search for lower electronic states, magnetic ones included. The values in HSE06-D3(BJ), rev-vdW-DF2, RPBE and ωB97M-V are such single points on r²SCAN+rVV10's structures, and not those methods' own minima or saddles. RPBE has no dispersion term, so can put a state that dispersion binds, as it does a large adsorbed molecule, far too high.", "search": "Paths were searched with the potential PET-MAD (PET-MAD-S 1.6, learned from r²SCAN without spin), with D3(BJ) added. From 1 choice of reacting atoms it relaxed 112 poses with the bonds half made, tried to climb from 19 of them to saddles, and drove the bonds from 10 other starts, and found 15 paths, repeats included. 3 of the lowest paths were then tried in DFT. The record gives one that runs downhill from the gas if there is one, and otherwise the lowest, preferring those without side reactions. Each saddle has a negative curvature in DFT, and was followed down on both sides. A lower path, or another reaction altogether, may exist. Any barrier between the gas and the path's start wasn't searched for in DFT.", "clusters": "A value “on a cluster” is the slab's in ωB97M-V, plus the named method's less ωB97M-V's on C4H13AlSi, which is cut from each structure around the reacting atoms, with H on its 7 cut bonds. A gas is its own cluster. Those runs are our DFT code's, all-electron and scalar-relativistic, with the functionals in x2c-TZVPPall with added diffuse functions, and with no counterpoise correction. CCSD(T) is on restricted Hartree–Fock orbitals, with a frozen core and frozen natural orbitals, in x2c-TZVPPall, and MP2 adds the step to x2c-QZVPPall with diffuse functions, without extrapolating. Whatever the cluster leaves out, such as most of a molecule's binding by dispersion, stays the hybrid's. As a test of the cut, the change from r²SCAN+rVV10 to ωB97M-V in the barrier differs by 0.06 eV between cluster and slab, or 6% of that value.", "zero_point_terms": "They are harmonic, from the vibrations of 12 atoms at and around the reacting bonds, with all the others held. Each is for r²SCAN+rVV10's own states, and needn't suit a method whose value is between others.", "warnings": "The optimiser's points go through the program's interface for dynamics, which can warn of a trajectory's energy whenever the search jumps to an unrelated structure. A real change of electronic state at a given structure shows against its single point, and is then listed as a doubt."}, "known_errors": ["This sort of step hasn't been checked against measurements. Where 17 of our saddles' energies from the gas were set against experiments, mostly for small molecules on silicon and metals, r²SCAN+rVV10 was off by 0.38 eV on average (70% of their mean size), and too low in 16. On the same structures the error was 0.30 eV (55%) in rev-vdW-DF2, 0.28 eV (51%) in RPBE.", "In 94 random steps of this kind, a second search with two to four times the tries found a path more than 0.1 eV lower, or one with no barrier, in 6, where barriers averaged 1.0 eV. Six slower ones hadn't ended, and neither search can find a mechanism that wasn't among its routes.", "On our structures, mostly of non-metals, VASP's single points repeated 133 of r²SCAN+rVV10's barriers to 0.008 eV on average (1% of their mean size), and 159 reaction energies to 0.012 eV (1%). A finer k-mesh moved such values by under 0.01 eV on average (under 1%), and by 0.17 eV at most.", "Energies are electronic ones, extrapolated to no smearing, with no zero-point, thermal or entropy terms and no spin–orbit coupling. They hold for this slab and coverage, and the slab's size wasn't varied for this case."], "reacting_bonds": {"site_and_mechanism": "the Al atom enters the Si–H bond", "bonds_to_form": ["Al233–Si19", "Al233–H231"], "bonds_to_break": ["Si19–H231"]}, "outcome": "One saddle was found on the path.", "values": [{"quantity": "barrier", "definition": "The energy of the saddle less that of the path's start.", "eV": {"r²SCAN+rVV10": 1.15, "CCSD(T) on a cluster": 1.44, "HSE06-D3(BJ)": 1.27, "rev-vdW-DF2": 1.19, "RPBE": 1.28, "ωB97M-V": 1.51}, "agreement": "The slab's 4 methods with dispersion span 0.36 eV, or 31% of r²SCAN+rVV10's value.", "zero_point_term_to_add_eV": {"r²SCAN+rVV10": -0.02}}, {"quantity": "saddle's energy from the gas", "definition": "The energy of the saddle less that of the reactants apart. It's negative where the saddle lies below the gas's level.", "eV": {"r²SCAN+rVV10": 0.66, "CCSD(T) on a cluster": 1.02, "HSE06-D3(BJ)": 0.61, "rev-vdW-DF2": 0.76, "RPBE": 1.31, "ωB97M-V": 1.06}, "agreement": "The slab's 4 methods with dispersion agree on the sign, and span 0.45 eV, or 68% of r²SCAN+rVV10's value. RPBE, without dispersion, has the same sign as r²SCAN+rVV10.", "zero_point_term_to_add_eV": {"r²SCAN+rVV10": 0.02}}, {"quantity": "reverse barrier", "definition": "The energy of the saddle less that of the path's end.", "eV": {"r²SCAN+rVV10": 1.95, "CCSD(T) on a cluster": 2.14, "HSE06-D3(BJ)": 1.98, "rev-vdW-DF2": 1.84, "RPBE": 1.87, "ωB97M-V": 2.1}, "agreement": "The slab's 4 methods with dispersion span 0.26 eV, or 13% of r²SCAN+rVV10's value.", "zero_point_term_to_add_eV": {"r²SCAN+rVV10": -0.02}}, {"quantity": "adsorption energy", "definition": "The energy of the path's start less that of the reactants apart. It's negative where the gas binds, before it reacts. Only places near the reacting sites were searched.", "eV": {"r²SCAN+rVV10": -0.49, "CCSD(T) on a cluster": -0.42, "HSE06-D3(BJ)": -0.66, "rev-vdW-DF2": -0.43, "RPBE": 0.03, "ωB97M-V": -0.44}, "agreement": "The slab's 4 methods with dispersion agree on the sign, and span 0.23 eV, or 47% of r²SCAN+rVV10's value.", "zero_point_term_to_add_eV": {"r²SCAN+rVV10": 0.04}}, {"quantity": "reaction energy", "definition": "The energy of the path's end less that of the reactants apart. It's negative where the step releases energy. The product is the minimum in which this path ends, and may not be the lowest.", "eV": {"r²SCAN+rVV10": -1.29, "CCSD(T) on a cluster": -1.12, "HSE06-D3(BJ)": -1.38, "rev-vdW-DF2": -1.08, "RPBE": -0.56, "ωB97M-V": -1.04}, "agreement": "The slab's 4 methods with dispersion agree on the sign, and span 0.34 eV, or 26% of r²SCAN+rVV10's value. RPBE, without dispersion, has the same sign as r²SCAN+rVV10.", "zero_point_term_to_add_eV": {"r²SCAN+rVV10": 0.04}}], "rate_constants": {"about": "log₁₀ of rates in s⁻¹ over one saddle at one site, by harmonic transition-state theory. Each takes its method's energies, and r²SCAN+rVV10's quantum vibrations of the atoms that the zero-point terms cover, with those under 50 cm⁻¹ raised to that. The spread is that of the methods with dispersion. It isn't the whole error, since tunnelling, other paths, anharmonic motion and the other atoms' entropy are left out. None is given where a barrier is too low for the theory, or from a molecule that the method binds by under 3kT. They haven't been checked against measurements, and aren't rates of growth or etching.", "tables": [{"of": "From the gas over the saddle. It's for a free site and an ideal gas at 1 Torr, and holds while adsorbed molecules mostly desorb again. None is given where they would mostly fill the site.", "rates": [{"celsius": 1100, "log10_per_second": {"r²SCAN+rVV10": -0.1, "CCSD(T) on a cluster": -1.4, "HSE06-D3(BJ)": 0.1, "rev-vdW-DF2": -0.5, "RPBE": -2.5, "ωB97M-V": -1.6}, "spread_in_decades": 1.7}, {"celsius": 1350, "log10_per_second": {"r²SCAN+rVV10": 0.4, "CCSD(T) on a cluster": -0.7, "HSE06-D3(BJ)": 0.6, "rev-vdW-DF2": 0.1, "RPBE": -1.6, "ωB97M-V": -0.8}, "spread_in_decades": 1.4}, {"celsius": 1600, "log10_per_second": {"r²SCAN+rVV10": 0.8, "CCSD(T) on a cluster": -0.2, "HSE06-D3(BJ)": 0.9, "rev-vdW-DF2": 0.5, "RPBE": -0.9, "ωB97M-V": -0.3}, "spread_in_decades": 1.2}]}, {"of": "From the path's start over the saddle. The molecule can desorb instead, so this doesn't rank gases by how readily they react.", "rates": [{"celsius": 1100, "log10_per_second": {"r²SCAN+rVV10": 7.9, "CCSD(T) on a cluster": 6.8, "HSE06-D3(BJ)": 7.4, "rev-vdW-DF2": 7.7, "RPBE": null, "ωB97M-V": 6.6}, "spread_in_decades": 1.3}, {"celsius": 1350, "log10_per_second": {"r²SCAN+rVV10": 8.5, "CCSD(T) on a cluster": null, "HSE06-D3(BJ)": 8.1, "rev-vdW-DF2": null, "RPBE": null, "ωB97M-V": null}}, {"celsius": 1600, "log10_per_second": {"r²SCAN+rVV10": null, "CCSD(T) on a cluster": null, "HSE06-D3(BJ)": 8.7, "rev-vdW-DF2": null, "RPBE": null, "ωB97M-V": null}}]}, {"of": "Backwards from the path's end over the saddle.", "rates": [{"celsius": 1100, "log10_per_second": {"r²SCAN+rVV10": 5.8, "CCSD(T) on a cluster": 5.1, "HSE06-D3(BJ)": 5.7, "rev-vdW-DF2": 6.2, "RPBE": 6.1, "ωB97M-V": 5.3}, "spread_in_decades": 1.1}, {"celsius": 1350, "log10_per_second": {"r²SCAN+rVV10": 6.9, "CCSD(T) on a cluster": 6.3, "HSE06-D3(BJ)": 6.8, "rev-vdW-DF2": 7.3, "RPBE": 7.2, "ωB97M-V": 6.4}, "spread_in_decades": 1.0}, {"celsius": 1600, "log10_per_second": {"r²SCAN+rVV10": 7.7, "CCSD(T) on a cluster": 7.2, "HSE06-D3(BJ)": 7.6, "rev-vdW-DF2": 8.0, "RPBE": 8.0, "ωB97M-V": 7.3}, "spread_in_decades": 0.8}]}]}, "states": {"about": "All of these are r²SCAN+rVV10's, unless a key names another method. An atom's number is its place in the cell, and a bonded neighbour is any atom within about 1.3 times the sum of the covalent radii, which at a saddle can be a mere contact. Energies count from the surface before the step, with any arriving gas far away. An imaginary wavenumber is from DFT's curvature along a direction that the optimiser's model gave, so its size is a lower limit. Stiff vibrations are the harmonic ones above 1300 cm⁻¹, of the atoms around the reacting bonds alone. A slab's gap and edges are those of the whole thin slab at its k-points, surface states and underside included, so they aren't the material's own. Those points omit Γ, so they can overstate even the slab's gap, and serve only to compare states. Where a molecule has no bound empty level, its LUMO is a state of its box. The dipole is the whole cell's, and is positive where its positive end is on top.", "in_order": [{"state": "the surface before the step", "is": "a minimum", "lengths_Å": {"Si19–H231": 1.5}, "stiff_vibrations_per_cm": [2134, 3007, 3008], "bonded_neighbours_Å": {"Si19": "H231 1.50, C3 1.87, C2 1.87, C47 1.88", "H231": "Si19 1.50"}, "bader_charges_e": {"Si19": 2.88, "H231": -0.71}, "gap_eV": {"r²SCAN+rVV10": 3.29, "HSE06-D3(BJ)": 3.9}, "band_edges_from_the_vacuum_eV": {"r²SCAN+rVV10": {"highest_filled": -4.54, "lowest_empty": -1.25}, "HSE06-D3(BJ)": {"highest_filled": -4.94, "lowest_empty": -1.04}}, "dipole_e_Å": 2.49}, {"state": "the arriving gas", "is": "a molecule of AlCH₃", "stiff_vibrations_per_cm": [1417, 1418, 2980, 3055, 3055], "bonded_neighbours_Å": {"Al233": "C234 1.98"}, "bader_charges_e": {"Al233": 0.81}, "homo_lumo_gap_eV": {"r²SCAN+rVV10": 2.89, "HSE06-D3(BJ)": 3.46}}, {"state": "the path's start", "is": "a minimum", "energy_eV": -0.49, "lengths_Å": {"Al233–Si19": 3.3, "Al233–H231": 2.14, "Si19–H231": 1.53}, "stiff_vibrations_per_cm": [1422, 1429, 1974, 2973, 3005, 3008, 3055, 3060], "bonded_neighbours_Å": {"Si19": "H231 1.53, C2 1.86, C3 1.86, C47 1.87", "H231": "Si19 1.53", "Al233": "C234 2.00"}, "bader_charges_e": {"Si19": 2.87, "H231": -0.77, "Al233": 0.85, "sum over the atoms from the gas": 0.04}, "gap_eV": {"r²SCAN+rVV10": 2.59, "HSE06-D3(BJ)": 3.17}, "dipole_e_Å": 2.16}, {"state": "the saddle", "is": "a saddle", "energy_eV": 0.66, "lengths_Å": {"Al233–Si19": 2.45, "Al233–H231": 1.68, "Si19–H231": 1.98}, "angles_deg": {"H231–Si19–Al233": 43, "Si19–H231–Al233": 84}, "imaginary_wavenumber_per_cm": 341, "stiff_vibrations_per_cm": [1432, 1446, 1641, 3004, 3007, 3011, 3083, 3113], "bonded_neighbours_Å": {"Si19": "C3 1.88, C2 1.88, C47 1.91, Al233 2.45", "H231": "Al233 1.68", "Al233": "H231 1.68, C234 1.97, Si19 2.45"}, "bader_charges_e": {"Si19": 2.06, "H231": -0.71, "Al233": 1.51, "sum over the atoms from the gas": 0.79}, "gap_eV": {"r²SCAN+rVV10": 2.09, "HSE06-D3(BJ)": 2.64}, "dipole_e_Å": 2.48}, {"state": "the path's end", "is": "a minimum", "energy_eV": -1.29, "lengths_Å": {"Al233–Si19": 2.51, "Al233–H231": 1.6, "Si19–H231": 3.57}, "stiff_vibrations_per_cm": [1438, 1445, 1846, 2996, 2998, 3000, 3058, 3112], "bonded_neighbours_Å": {"Si19": "C2 1.89, C3 1.89, C47 1.91, Al233 2.51", "H231": "Al233 1.60", "Al233": "H231 1.60, C234 1.97, Si19 2.51"}, "bader_charges_e": {"Si19": 1.55, "H231": -0.76, "Al233": 2.14, "sum over the atoms from the gas": 1.37}, "gap_eV": {"r²SCAN+rVV10": 2.99, "HSE06-D3(BJ)": 3.59}, "dipole_e_Å": 2.41}]}, "structures": {"about": "Positions in Å of the reacting groups and the atoms that hold them, with the vacuum along +z. The slab is periodic in its plane, so two bonded atoms may be printed a cell apart. The minima and saddles are r²SCAN+rVV10's.", "the path's start": "C2 4.61 9.74 13.12; C3 7.69 9.74 13.12; Si19 6.15 8.91 12.50; C47 6.15 8.88 10.63; H231 6.15 7.47 13.03; Al233 6.40 6.82 15.05; C234 6.56 5.02 14.20; H235 5.71 4.79 13.55; H236 7.46 4.93 13.59; H237 6.60 4.23 14.97", "the saddle": "C2 4.58 9.79 13.12; C3 7.69 9.75 13.16; Si19 6.13 8.86 12.59; C47 6.15 8.85 10.68; H231 7.30 7.27 12.75; Al233 6.03 6.67 13.68; C234 6.85 4.98 14.27; H235 7.38 4.49 13.45; H236 7.60 5.24 15.03; H237 6.15 4.28 14.72", "the path's end": "C2 4.61 9.73 13.13; C3 7.69 9.73 13.13; Si19 6.15 8.80 12.55; C47 6.15 8.87 10.64; H231 7.64 5.88 13.97; Al233 6.23 6.49 13.52; C234 4.76 5.30 14.10; H235 4.91 4.30 13.66; H236 4.85 5.17 15.18; H237 3.75 5.62 13.87"}, "run_times": ["relaxations with the learned potential PET-MAD and D3(BJ) (232 atoms): 38 s on 8 vCPUs (Intel Xeon).", "search for the step's paths with the learned potential PET-MAD and D3(BJ) (237 atoms): 4,615 s on 16 vCPUs (AMD EPYC).", "r²SCAN+rVV10 relaxation in our DFT code, with the learned potential PET-MAD choosing the steps, 4 runs (232 to 237 atoms): 68 to 222 s each on 16 vCPUs (AMD EPYC).", "r²SCAN+rVV10 single point in our DFT code, with a search for lower electronic states, 7 runs (232 to 237 atoms): 144 to 375 s each on 16 vCPUs (AMD EPYC).", "r²SCAN+rVV10 relaxation of a molecule in our DFT code, with the learned potential PET-MAD choosing the steps (5 atoms): 15 s on 8 vCPUs (AMD EPYC).", "r²SCAN+rVV10 single point of a molecule in our DFT code, with a search for lower electronic states (5 atoms): 24 s on 8 vCPUs (AMD EPYC).", "r²SCAN+rVV10 search for saddles and their ends in our DFT code, with the learned potential PET-MAD choosing the steps (237 atoms): 2,056 s on 16 vCPUs (AMD EPYC).", "rev-vdW-DF2 single point of a molecule in our DFT code, with a search for lower electronic states (5 atoms): 20 s on 8 vCPUs (Intel Xeon).", "RPBE single point of a molecule in our DFT code, with a search for lower electronic states (5 atoms): 14 s on 8 vCPUs (Intel Xeon).", "HSE06-D3(BJ) single point of a molecule in our DFT code, with a search for lower electronic states (5 atoms): 15 s on 8 vCPUs (Intel Xeon).", "ωB97M-V single point of a molecule in our DFT code, with a search for lower electronic states (5 atoms): 54 s on 8 vCPUs (Intel Xeon).", "rev-vdW-DF2 single point in our DFT code, with a search for lower electronic states (232 atoms): 79 s on 16 vCPUs (AMD EPYC).", "RPBE single point in our DFT code, with a search for lower electronic states (232 atoms): 70 s on 16 vCPUs (AMD EPYC).", "HSE06-D3(BJ) single point in our DFT code, with a search for lower electronic states (232 atoms): 25 s on one H200.", "ωB97M-V single point in our DFT code, with a search for lower electronic states (232 atoms): 76 s on one H200.", "rev-vdW-DF2 single points on 3 structures in our DFT code, with a search for lower electronic states (237 atoms): 335 s on 16 vCPUs (AMD EPYC).", "RPBE single points on 3 structures in our DFT code, with a search for lower electronic states (237 atoms): 493 s on 16 vCPUs (AMD EPYC).", "HSE06-D3(BJ) single points on 3 structures in our DFT code, with a search for lower electronic states (237 atoms): 70 s on one H200.", "ωB97M-V single points on 3 structures in our DFT code, with a search for lower electronic states (237 atoms): 239 s on one H200.", "r²SCAN+rVV10 force constants by finite differences in our DFT code, 4 runs (232 to 237 atoms): 612 to 1,482 s each on 16 vCPUs (AMD EPYC).", "r²SCAN+rVV10 force constants by finite differences in our DFT code (5 atoms): 87 s on 8 vCPUs (Intel Xeon).", "single points of a molecule or a capped cluster in HSE06-D3(BJ), ωB97M-V, r²SCAN+rVV10, in a triple-zeta basis, in our DFT code, 5 runs (5 to 19 atoms): 5 to 13 s each on 8 vCPUs (AMD EPYC).", "CCSD(T) of a molecule or a capped cluster in a triple-zeta basis, with MP2 in a quadruple-zeta one, in our DFT code, 2 runs (5 to 14 atoms): 6 to 29 s each on 8 vCPUs (AMD EPYC).", "CCSD(T) of a molecule or a capped cluster in a triple-zeta basis, with MP2 in a quadruple-zeta one, in our DFT code, 3 runs (19 atoms): 40 to 57 s each on 16 vCPUs (AMD EPYC)."]}